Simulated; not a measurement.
{"formula": "Sr3NpO6", "space_group": "R-3", "property": "relaxed structure and formation energy", "method": {"name": "r²SCAN+U (U = 1 eV on Np)", "program": "dft", "known_error": "On 18 oxides and halides of Np and Pu in our tests, each left out of the fit of its elements' energies, it missed measured formation enthalpies by 0.04 eV per atom on average, but, partly against estimated enthalpies, it put some halides 0.05 to 0.27 too low."}, "notes": ["A learned potential took the relaxation's first steps, and DFT finished it. No distortion of lower symmetry was looked for, except any that an order of spins or orbitals brings, so the crystal may be unstable against one.", "The values with spin–orbit coupling rest on a further run, with no atom moved and the spins started along c. All the others leave it out.", "The hull is built from a list of measured and predicted phases of these elements, in the same method. Most of those were relaxed by a learned potential and then loosely by DFT, which in a few left the potential's cell as it was.", "The energies of the metals with a U, and of O₂, F₂ and Cl₂, each have a shift that is fitted to measured formation enthalpies.", "A label such as Np1 counts that element's sites, in the structure's order.", "The formation energy is relative to fcc Sr (ferromagnetic in r²SCAN, unlike the real metal; the moments lower that metal by about 8 meV per Sr atom), Np's fitted energy and O₂'s fitted energy.", "The moments on neptunium are the spins alone, without the orbital moment, which opposes the spin and is usually as large or larger. The real moments on neptunium, and their order, may be quite different, or they may vanish.", "Neptunium has no stable isotope, so this crystal is radioactive.", "The formation energy isn't corrected for spin–orbit coupling.", "In our tests on NpO₂ and PuO₂, the gap in r²SCAN+U was 0.9 to 1.4 eV too narrow (against the measured gaps in McCleskey et al., J. Appl. Phys. 113, 013515, 2013).", "With spin–orbit coupling a gap in r²SCAN+U is usually too narrow, so it needn't be nearer the real one than the gap without.", "r²SCAN+U can choose the wrong magnetic order, or give one to a crystal that really has none."], "caution": "Some of these results are doubtful; see the notes after them.", "values": {"formation_energy_eV_per_atom": -3.249, "energy_above_hull_meV_per_atom": 0, "band_gap_eV": 3.1, "gap_is_direct": true, "least_direct_gap_eV": 3.1, "density_g_per_cm3": 5.7, "volume_Å3_per_atom": 17.35, "magnetic_order": "ferrimagnetic", "kind_of_order_is_decided_in_this_method": false, "net_moment_μB_per_formula_unit": 0.0, "band_gap_with_spin_orbit_eV": 2.74, "dimensions_of_bonding": 3, "is_polar": false, "nearest_neighbours_Å": {"Np–O": 2.08, "Sr–O": 2.46}, "neighbours": {"Sr": "6 O at 2.46 to 2.63 Å", "Np1": "6 O at 2.08 Å [NpO₆ octahedron, angles 87 to 93°]", "Np2": "6 O at 2.08 Å [NpO₆ octahedron, angles 85 to 95°]", "O1": "1 Np at 2.08 Å and 3 Sr (1 at 2.47, 1 at 2.53 and 1 at 2.54 Å)", "O2": "1 Np at 2.08 Å and 3 Sr (1 at 2.46, 1 at 2.52 and 1 at 2.63 Å)"}, "shortest_distances_of_other_pairs_Å": {"Sr–Np": 3.55, "Sr–Sr": 3.68}, "lowest_mixture_of_other_formulas": [{"formula": "Sr2NpO5", "space_group": "P2_1/c", "share_of_atoms": 0.8, "formation_energy_eV_per_atom": -3.256, "structure_is_by_analogy": true}, {"formula": "SrO", "space_group": "Fm-3m", "share_of_atoms": 0.2, "formation_energy_eV_per_atom": -3.05, "structure_is_from": "the Materials Project"}], "energy_above_that_mixture_meV_per_atom": -35}, "measured": ["Measured on Sr3NpO6 (phase not stated): formation enthalpy -3125.8 kJ/mol (single crystal, 298 K)."], "structure": {"cell": {"a": 10.07, "c": 11.851}, "sites": [["Sr", "18f", 0.038, 0.2678, 0.2101], ["Np", "3a", 0, 0, 0], ["Np", "3b", 0, 0, 0.5], ["O", "18f", 0.0256, 0.1749, 0.8935], ["O", "18f", 0.0287, 0.1889, 0.4079]], "relaxed_in": "r²SCAN+U (U = 1 eV on Np)", "before_relaxation": {"source": "a calculated one from the Alexandria database", "space_group": "R-3", "cell": {"a": 10.143, "c": 11.948}, "sites": [["Sr", "18f", 0.038, 0.2674, 0.2101], ["Np", "3a", 0, 0, 0], ["Np", "3b", 0, 0, 0.5], ["O", "18f", 0.0257, 0.1749, 0.8938], ["O", "18f", 0.0299, 0.189, 0.4079]]}}, "notes_on_the_results": {"notes": ["The lowest orders that were compared lie within 1 meV per magnetic atom of each other, so in this method the crystal would order only below about 10 K, if at all, unless other pairs of spins couple more strongly.", "Through its 6 O, Sr shares edges with 4 Sr and 2 Np, and corners with 4 Sr (Sr–O–Sr 113 to 119°) and 2 Np. Through its 6 O, each Np shares edges with 6 Sr, and corners with 6 Sr.", "Another structure of this formula, one built by analogy with a form of Sr₃UO₆, in space group P2_1/c, lies 2 meV per atom above the crystal, which counts as a tie, and its volume is about 8% smaller.", "The relaxed crystal is itself among the listed phases, one from Alexandria.", "The magnetic order is undecided, since the lowest states are too close to rank with confidence. Its opposed Np moments are equal, as in an antiferromagnet, and it counts as ferrimagnetic only because no symmetry relates their sites.", "Occupations of the f shells' natural orbitals, out of 1 for each spin, with U = 1 eV on Np: Np1, majority 1.00, 0.37 × 2, 0.36, 0.14 × 2, 0.11 and minority 0.27 × 2, 0.25, 0.13 × 2, 0.11, 0.00; Np2, majority 1.00, 0.37, 0.36 × 2, 0.15, 0.12 × 2 and minority 0.28, 0.25 × 2, 0.13, 0.12 × 2, 0.00. These 5f orbitals are found without spin–orbit coupling, which would mix them, so the real states are combinations of them.", "The electrons with a U may settle in several states, and this is the lowest that a search found in this cell.", "The band gap is direct, at the zone-boundary point k = (0.5, 0, 0.5). Both edges of the gap belong to the spin of the negative moments. The valence bands are as high at Γ, to within 0.01 eV. Here k is in the reciprocal axes of the conventional cell."]}, "run_times": {"relaxation_and_ground_state": ["The learned potential PET-OMat, first guess at the structure, which DFT may not use (20 atoms): 8 s on 4 vCPUs (Intel Xeon).", "r²SCAN+U single point, 9 runs: from 26 s (20 atoms, 3×3×3 k-mesh, spin-polarised, light settings) to 1.8 min (20 atoms, 32 k-points, spin-polarised) on 4 vCPUs (Intel Xeon), summing to 8.0 min.", "r²SCAN+U single point, 8 runs (spin-polarised): from 22 s (40 atoms, 8 k-points, light settings) to 3.0 min (80 atoms, 4 k-points, light settings) on 16 vCPUs (Intel Xeon), summing to 8.4 min.", "r²SCAN+U search for the lowest filling of the orbitals, 2 runs (20 atoms, 2×2×2 k-mesh, spin-polarised, light settings): 32 s to 6.5 min each on 4 vCPUs (Intel Xeon).", "r²SCAN+U relaxation (20 atoms, 32 k-points, spin-polarised, 6 steps): 96 s on 16 vCPUs (Intel Xeon).", "r²SCAN+U single point with band energies, 3 runs (20 atoms, spin-polarised): from 26 s (3×3×3 k-mesh, bands at 13 k-points) to 60 s (112 k-points, bands at 33 k-points) on 16 vCPUs (Intel Xeon), summing to 2.3 min.", "r²SCAN+U+SOC single point with band energies, 2 runs (20 atoms, 3×3×3 k-mesh): 98 s (bands at 13 k-points) and 15 min (with a search for the band edges over many further k-points) on 16 vCPUs (Intel Xeon).", "Together these used 8.7 vCPU-hours."]}}